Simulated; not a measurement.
{"formula": "SrCa2LaPd", "space_group": "P4/mmm", "property": "orbital make-up of the electronic states", "method": {"name": "r²SCAN, with Löwdin's projections of the states", "program": "our DFT code", "known_error": "In our tests on 61 crystals, our DFT code and VASP agreed within 0.05 eV on a centre and 1 point on a share nine times in ten, but another choice of orbitals often changes a share by 10 to 60% of itself, and typically moves a centre by 0.1 eV, or by 0.3 for an early metal's d and 0.7 for a metal's p."}, "notes": ["Our DFT code projects the states on free atoms' orbitals, made orthogonal by Löwdin's method, and our own script averages over energy, so counts and shares are approximate.", "A shell's centre is the mean energy of the middle 80% of its filled states, over all its element's atoms, and its marks are the means around their 10% and 90% points. Its count includes its share of the bonds, so a formally empty shell has one too.", "Energies are from the Fermi level, and states are counted down to −12 eV, or −17 for La 5d. A shell may have gaps between its marks, so its centre is a mean and needn't be a level. Weight in a distant band can pull a mark far out, and the centre too.", "Densities of states are of both spins, and are converged to about 5%, except beside narrow peaks and in dips. Those at the Fermi level are averaged over about 0.1 eV, so beside a steep edge they take in its tail.", "The rest of the states lies in shells that aren't named, such as most elements' outer s, or in no orbital, as between the atoms. Most metals' empty p shells aren't projected on, so their neighbours' counts and shares take in part of that weight.", "The empty d shells of Sr and Ca are projected on for the shares, and not for the counts.", "The d shells of Sr, Ca and La are wide enough to take in part of the neighbours' states, so their weight in the filled states and at the Fermi level can be too high.", "The f shell of La is empty in the free atom, so its count is mixed in from other states, and its weight in the filled states and at the Fermi level depends much on the projection."], "structure": {"cell": {"a": 5.882, "c": 5.611}, "sites": [["Sr", "1a", 0, 0, 0], ["Ca", "2e", 0, 0.5, 0.5], ["La", "1c", 0.5, 0.5, 0], ["Pd", "1d", 0.5, 0.5, 0.5]], "relaxed_in": "r²SCAN", "starting_structure": "a calculated one from the Alexandria database"}, "values": {"filled_shells": {"La 5d": {"electrons_per_atom": 2.6, "centre_eV": -1.26, "lower_mark_eV": -3.8, "upper_mark_eV": -0.2}, "La 4f": {"electrons_per_atom": 0.1, "centre_eV": -2.21, "lower_mark_eV": -3.8, "upper_mark_eV": -0.2}, "Pd 4d": {"electrons_per_atom": 9.4, "centre_eV": -3.6, "lower_mark_eV": -3.9, "upper_mark_eV": -3.3}}, "states_at_the_fermi_level_per_eV_per_atom": 0.57, "mean_states_per_eV_per_atom_in_ranges_from_the_fermi_level": {"−1.5 to 0 eV": 0.67, "−0.3 to 0 eV": 0.71, "0 to 0.3 eV": 0.86, "0 to 1.5 eV": 1.43}, "shares_at_the_fermi_level_percent": {"La 5d": 30, "Sr 4d": 22, "Ca 3d": 22, "La 4f": 3, "Pd 4d": 2, "the rest": 21}, "states_at_the_fermi_level_per_eV_per_atom_of_its_element": {"Sr 4d": 0.63, "Ca 3d": 0.31, "La 5d": 0.84, "La 4f": 0.085, "Pd 4d": 0.058}}, "ground_state": {"method": "r²SCAN", "program": "our DFT code", "energy_above_hull_meV_per_atom": 40, "magnetic_order": "none"}, "notes_on_the_results": {"notes": ["Within 1.5 eV of the Fermi level the density of states, per eV and atom and averaged over about 0.1 eV, is highest (2.73) at +1.30 eV. Within 1.5 eV of the Fermi level it is lowest (0.24) at −1.40 eV."]}, "run_times": {"this_property": ["Our DFT code, r²SCAN single point with density of states, 2 runs (5 atoms, 252 k-points, 1,452-point k-mesh for the density of states): 34 to 39 s each on 4 vCPUs (AMD EPYC).", "Of these, the runs added for the analysis of the shells (methods run: r²SCAN) used 2.6 vCPU-minutes.", "Of these, the runs added for the analysis of the Fermi level (methods run: r²SCAN) used 2.3 vCPU-minutes.", "A calculation may also rest on runs that weren't added for it."]}}